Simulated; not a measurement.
{"formula": "DyPaMoO6", "space_group": "P4_2nm", "property": "band gap", "method": {"name": "HSE06, without phonons or spin–orbit coupling", "program": "our DFT code", "known_error": "In our one test on a magnet of a 4d or 5d metal HSE06's gap was about 2 eV wider than the measured one, and in 44 magnetic insulators of 3d metals it missed by 0.7 eV on average."}, "notes": ["The least direct gap is taken within one spin.", "Real 4f levels can lie within the gap, and absorb light below it.", "Spin–orbit coupling, which is left out, may change this gap.", "The remaining notes are on the crystal's structure and ground state.", "Few compounds of Pa have been made, so a missing competing phase is likelier than usual.", "Dy is calculated as trivalent, with its 4f electrons held in the core, so their moment and levels are left out. Its PAW file is pslibrary's, regenerated with an added f projector that was set by agreement with VASP.", "The ground state's values with spin–orbit coupling are our DFT code's without it, plus the changes that VASP finds in r²SCAN, since our DFT code can't add it with our PAW files that hold 4f electrons in the core.", "r²SCAN can choose the wrong magnetic order, or give one to a crystal that really has none."], "caution": "Some of these results are doubtful; see the notes after them.", "values": {"band_gap_eV": 1.78, "gap_type": "indirect", "valence_top_at": "A", "conduction_bottom_at": "R", "least_direct_gap_eV": 1.83, "least_direct_gap_at": "R", "band_gap_with_spin_orbit_eV": null}, "structure": {"cell": {"a": 4.958, "c": 10.17}, "sites": [["Dy", "2a", 0, 0, 0], ["Pa", "2a", 0, 0, 0.335], ["Mo", "2a", 0, 0, 0.6676], ["O", "4c", 0.1827, 0.1827, 0.5108], ["O", "4c", 0.192, 0.192, 0.8233], ["O", "4c", 0.2108, 0.2108, 0.174]], "relaxed_in": "r²SCAN", "starting_structure": "a calculated one from the Alexandria database"}, "ground_state": {"method": "r²SCAN", "program": "our DFT code", "energy_above_hull_meV_per_atom": 198, "band_gap_eV": 0.48, "band_gap_with_spin_orbit_eV": 0.47, "magnetic_order_without_4f_moments": "ferromagnetic", "kind_of_order_is_decided_in_this_method": false}, "notes_on_the_results": {"notes": ["Both edges belong to the majority spin.", "HSE06 can hold up moments and open a false gap in a compound of a 4d or 5d metal that is really a metal, as many ruthenates and molybdates are.", "HSE06 with spin–orbit coupling isn't set up here for magnets. The change that the coupling makes in VASP's r²SCAN would leave a gap of 1.77 eV, but what it does to this partly filled shell there needn't hold in HSE06.", "The remaining notes are on the crystal's structure and ground state.", "The magnetic order is undecided, since an order that lay near or below parallel spins in rougher runs has no final run on this structure.", "A distortion to a lower symmetry strains the crystal by up to 0.6% and shifts atoms by up to 0.05 Å, which is averaged out in the structure that is given.", "The ground state's band edges weren't searched for again with spin–orbit coupling, so its gap with that may be too wide."]}, "run_times": {"this_property": ["Our DFT code, HSE06 single point with band energies (18 atoms, 36 k-points, bands at 11 k-points, spin-polarised): 15 min on 16 vCPUs (Intel Xeon)."]}}